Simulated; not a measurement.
{"formula": "Bi2Ga2Al2O9", "space_group": "Pbam", "property": "spin–orbit splittings at the band edges", "method": {"name": "r²SCAN with spin–orbit coupling", "program": "dft", "known_error": "In our tests on 11 semiconductors with no atom heavier than tellurium, r²SCAN's split-off energies were typically 5% under the measured ones (in Carrier and Wei, arXiv:cond-mat/0403409), while its gaps are usually too narrow, and its spin splittings have had only one test against measurement (Sakano et al., arXiv:1205.3005)."}, "notes": ["The bands, and so the gap, were made self-consistent with spin–orbit coupling, with no atom moved.", "The crystal has an inversion, which with time reversal keeps every level twofold, so no band's spins are split.", "Coordinates of k are in the reciprocal axes of the conventional cell.", "The remaining notes are on the crystal's structure and ground state.", "With spin–orbit coupling a gap in r²SCAN is usually too narrow, so it needn't be nearer the real one than the gap without."], "caution": "The crystal's structure or ground state is in some doubt; see the notes after the results.", "structure": {"cell": {"a": 7.865, "b": 8.199, "c": 5.763}, "sites": [["Bi", "4g", 0.1694, 0.3346, 0], ["Ga", "4h", 0.1527, 0.6647, 0.5], ["Al", "4e", 0, 0, 0.2578], ["O", "2d", 0, 0.5, 0.5], ["O", "4g", 0.1407, 0.0716, 0], ["O", "4h", 0.1284, 0.0893, 0.5], ["O", "8i", 0.1294, 0.8002, 0.2438]], "relaxed_in": "r²SCAN", "starting_structure": "a calculated one from the Materials Project"}, "values": {"r²SCAN_gap_without_the_coupling_eV": 3.24, "r²SCAN_gap_with_the_coupling_eV": 3.1, "valence_top_at": "zone-boundary point k = (0, 0, 0.5)", "conduction_bottom_at": "zone-boundary point k = (0, 0, 0.5)", "valence_spin_splitting_meV": 0, "valence_spin_splitting_coefficient_α_eV_Å": 0, "conduction_spin_splitting_meV": 0, "conduction_spin_splitting_coefficient_α_eV_Å": 0}, "ground_state": {"method": "r²SCAN", "program": "dft", "energy_above_hull_meV_per_atom": 0, "magnetic_order": "none"}, "notes_on_the_results": {"notes": ["Without the coupling, neither edge is a threefold level that lies clear of the other bands, so no split-off energy is given.", "The remaining notes are on the crystal's structure and ground state.", "Learned potentials relaxed some other structures of this formula and put them higher, and DFT didn't calculate them, so one may still be lower.", "Without spin–orbit coupling, a wide gap in r²SCAN of an oxide of Bi is typically within about 10% of the measured edge of absorption."]}, "run_times": {"this_property": ["r²SCAN+SOC single point with band energies (30 atoms, 24 k-points, with a search for the band edges): 18 min on 16 vCPUs (AMD EPYC)."]}}